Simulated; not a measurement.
{"formula": "Ga4SnO7", "space_group": "Pmn2_1", "property": "point defect", "of": {"defect": "interstitial Sn"}, "method": {"name": "HSE06 supercell at one k-point, with the atoms held where r²SCAN left them after a search in PBEsol, and corrected for its size", "program": "VASP 6.6.1, with our DFT code for the band gap and the permittivities, and pydefect 0.10.1 for the correction"}, "notes": ["Charges from +4 to 0 were calculated, in a supercell of 96 atoms whose images lie 10.7 Å apart. There, at one mean-value k-point, away from Γ, VASP relaxed 19 defect structures with PBEsol, and then, with r²SCAN, the best at each charge that the defect held. A relaxation stops, often at its first step in the second functional, once it is predicted to gain under 4 meV more in the first or 8 meV in the second, and that gain is counted. One that runs out of steps may have up to 50 meV left. The size correction (after Kumagai and Oba) uses a static permittivity of 6.7 to 10.3 by axis.", "Only its likeliest places were calculated, so a lower one may have been missed. Only the nearest neighbours are listed, so longer bonds may be left out.", "The remaining notes are on the crystal's structure and ground state.", "The gap in r²SCAN is typically 20 to 30% too narrow, by our tests."], "caution": "Some of these results are doubtful; see the notes after them.", "structure": {"cell": {"a": 12.953, "b": 5.329, "c": 5.065}, "sites": [["Ga", "4b", 0.1195, 0.1704, 0], ["Ga", "4b", 0.2441, 0.681, 0.0185], ["Sn", "2a", 0, 0.6689, 0.3467], ["O", "2a", 0, 0.329, 0.1061], ["O", "4b", 0.1188, 0.8344, 0.0965], ["O", "4b", 0.1425, 0.1784, 0.651], ["O", "4b", 0.2253, 0.3591, 0.1608]], "relaxed_in": "r²SCAN", "starting_structure": "a calculated one from the Alexandria database"}, "values": {"host_band_gap_eV": 3.9, "stable_charges": [4, 2, 0], "further_charges_may_be_stable": true, "transition_levels": [{"charges": "+4/+2", "above_valence_band_eV": 0.99, "below_conduction_band_eV": 2.91}, {"charges": "+2/0", "above_valence_band_eV": 2.85, "below_conduction_band_eV": 1.05}]}, "ground_state": {"method": "r²SCAN", "program": "our DFT code", "energy_above_hull_meV_per_atom": 95, "magnetic_order": "none"}, "notes_on_the_results": {"notes": ["VASP then ran HSE06 on five of the defect's structures and on the perfect cell, with the atoms held. Those are the states that were stable in r²SCAN or might become so, and the hybrid hasn't tested any other charge. The valence-band top is the perfect cell's highest level, moved by r²SCAN's step from its k-point to the true top, and the gap of 3.9 eV is HSE06's by our DFT code. These values leave out spin–orbit coupling, which hardly changes the ground state's gap.", "As the Fermi level rises through the gap, the defect's charge goes from +4 to +2, then 0. (+4/+2) lies 0.99 eV above the valence-band top and 2.91 eV below the conduction-band bottom. It takes more than one electron at once (negative U), and there the charge +3 lies 0.25 eV higher. (+2/0) lies 2.85 eV above the valence-band top and 1.05 eV below the conduction-band bottom. It takes more than one electron at once (negative U), and there the charge +1 lies 1.02 eV higher. No negative state was found to be stable in the gap.", "Counting from the valence-band top, the study from r²SCAN's energies, in the same gap, has (+4/+2) at 0.94 eV; (+2/0) at 2.75 eV.", "At a charge of +2, it has 3 O at 2.09 to 2.40 Å. At a charge of 0, it has 2 O at 2.01 to 2.40 Å, and one O atom has moved 2.0 Å off its site. At a charge of +4, it has 5 O at 1.98 to 2.28 Å, and one Sn atom has moved 1.3 Å away from it.", "At a charge of +4 and +2 at least one starting structure didn't settle, or rearranged the whole cell, and is left out. No run was made at a negative charge, since the search stops where PBEsol shows no level of the defect's own for more electrons, so such a state isn't ruled out.", "HSE06 often makes so wide a gap too narrow, by a few tenths of an eV or, in the widest, by over 2 eV, so levels may lie further from one edge or both than is given, and one just inside the true gap may be missed."], "on_the_method": {"known_error": "This sort of defect wasn't checked systematically, but donors' levels deeper than 0.1 eV were 0.3 eV from measured ones on average, and anion vacancies' 0.5 eV."}}, "run_times": {"this_property": ["Our DFT code, r²SCAN single point (24 atoms, 36 k-points): 19 s on 4 vCPUs (AMD EPYC).", "Our DFT code, HSE06 single point with band energies (24 atoms, 18 k-points, bands at 1 k-point): 94 s on 16 vCPUs (AMD EPYC).", "Our DFT code, r²SCAN single point with band energies (24 atoms, 64 k-points, bands at 4 k-points): 26 s on 4 vCPUs (AMD EPYC).", "Our DFT code, r²SCAN DFPT Γ-point phonons, permittivity and Born charges with their ground state (24 atoms, 36 k-points, further k-points of its own for the field's response): 2.2 min on 16 vCPUs (AMD EPYC).", "pydefect, finite-size charge corrections, 23 runs: 2 to 3 s each on 4 vCPUs, summing to 47 s.", "Its runs, timed or not, include those on the perfect crystal, and the semilocal search for the defect's structures."]}}